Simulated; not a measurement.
{"formula": "MgFeCrO4", "space_group": "P4_122", "property": "lattice thermal conductivity", "of": {"temperature_K": 300}, "method": {"name": "the phonons' Boltzmann equation with three-phonon, four-phonon and isotope scattering but none by spins, and wave-like tunnelling between branches, on forces from r²SCAN+U", "program": "The DFT code, phono3py 4.13 and FourPhonon 1.3, with our own scripts for the force constants", "known_error": "In our test of r²SCAN near 300 K on 44 crystals that are bonded in three dimensions, it lay typically 13% above single crystals' measured values and 50% above polycrystals', and one in ten was off by a factor of 2. None of those was a metal or a magnet, or held hydrogen."}, "notes": ["The conductivity is a mean over directions, for the perfect lattice as it is at 0 K, whether or not that survives to this temperature.", "The force constants were fitted to the forces in 50 randomly displaced supercells, with Born charges found by perturbation theory with PBEsol+U, on the crystal as relaxed in that, with a U of 2.8 eV on Cr and 3.5 eV on Fe.", "The forces are those of the ferrimagnetic state that was calculated, at 0 K. Heat that the spins carry is left out, and so is their scattering of phonons. That scattering would lower the lattice's part, above all where the spins are disordered. In our test at 300 K, MnF₂, MnO and MnTe, and NiO and Fe₂O₃ with a U, came out at 0.7 to 1.4 times their measured conductivities, but Cr₂O₃ at 3.4 times.", "The strongest bonds set the cubic forces' share, which says little of a loosely held atom.", "The carriers' medians are weighted by the heat that each mode carries, and that of the free path needn't be the product of the other two. These medians follow whichever modes still carry the heat, so more scattering can raise them.", "Branches are counted from the lowest at each wavevector.", "The phonons' mesh has 245 wavevectors, and a listed mode's share of the heat is that of all its equivalent wavevectors together. The modes nearest Γ also stand for the longer waves that the mesh misses, so their shares, and those of the lowest frequencies, depend on the mesh.", "Tunnelling between branches is in the conductivity, and is left out of the shares of the heat and of the medians.", "The crystal is taken as perfectly ordered, and any mixing of its elements on one kind of site, as in a solid solution, would usually lower the conductivity, and greatly if their masses differ widely.", "An element's sites are numbered in the order in which the structure lists them.", "The heat capacity and the diffusivity too are the vibrations' alone.", "Wavevectors q are in the reciprocal axes of the conventional cell.", "The remaining notes are on the crystal's structure and ground state.", "In our tests on oxides, the gap in r²SCAN with a U missed measured ones by 0.5 eV on average, and was about as often too wide as too narrow.", "r²SCAN+U can choose the wrong magnetic order, or give one to a crystal that really has none."], "values": {"conductivity_W_per_m_K": 34, "conductivity_by_axis_W_per_m_K": {"a": 34, "b": 34, "c": 35}, "isotopically_pure_conductivity_W_per_m_K": 34, "conductivity_in_100_nm_grains_W_per_m_K": 14, "conductivity_by_axis_within_one_100_nm_grain_W_per_m_K": {"a": 14, "b": 14, "c": 14}, "frequency_below_which_heat_is_carried_in_100_nm_grains_cm-1": {"50%": 125, "90%": 267}, "percent_of_heat_by_the_lowest_three_branches_in_100_nm_grains": 58, "lattice_thermal_diffusivity_mm2_per_s": 12, "isochoric_heat_capacity_MJ_per_m3_K": 2.93, "heat_carriers": {"median_free_path_nm": 160, "median_speed_km_per_s": 4.4, "median_lifetime_ps": 32, "percent_of_heat_capacity_that_carries_half_the_heat": 0.67}, "frequency_below_which_heat_is_carried_cm-1": {"50%": 89, "90%": 173}, "percent_of_heat_by_frequency_cm-1": {"0 to 50": 20, "50 to 100": 39, "100 to 150": 27, "150 to 200": 6, "200 to 250": 2, "250 to 300": 3, "over 300": 3}, "percent_of_heat_by_branch": {"1": 21, "2": 36, "3": 20, "4": 7, "5": 4, "6": 1, "7 to 84": 10}, "modes_that_carry_the_most_heat": [{"branch": 2, "at": "q = (1/7, 0, 0)", "equivalent_wavevectors": 4, "frequency_cm-1": 38, "speed_km_per_s": 4.7, "lifetime_ps": 250, "percent_of_heat": 7.0}, {"branch": 3, "at": "q = (1/7, 0, 1/5)", "equivalent_wavevectors": 8, "frequency_cm-1": 95, "speed_km_per_s": 8.1, "lifetime_ps": 35, "percent_of_heat": 5.0}, {"branch": 3, "at": "q = (1/7, 0, 0)", "equivalent_wavevectors": 4, "frequency_cm-1": 67, "speed_km_per_s": 8.2, "lifetime_ps": 58, "percent_of_heat": 4.9}, {"branch": 1, "at": "q = (0, 0, 1/5)", "equivalent_wavevectors": 2, "frequency_cm-1": 38, "speed_km_per_s": 4.7, "lifetime_ps": 260, "percent_of_heat": 3.6}, {"branch": 2, "at": "q = (0, 0, 1/5)", "equivalent_wavevectors": 2, "frequency_cm-1": 38, "speed_km_per_s": 4.6, "lifetime_ps": 250, "percent_of_heat": 3.4}, {"branch": 2, "at": "q = (1/7, 1/7, 1/5)", "equivalent_wavevectors": 8, "frequency_cm-1": 66, "speed_km_per_s": 4.6, "lifetime_ps": 77, "percent_of_heat": 3.2}, {"branch": 1, "at": "q = (1/7, 1/7, 0)", "equivalent_wavevectors": 4, "frequency_cm-1": 53, "speed_km_per_s": 4.6, "lifetime_ps": 120, "percent_of_heat": 2.9}, {"branch": 2, "at": "q = (1/7, 1/7, 0)", "equivalent_wavevectors": 4, "frequency_cm-1": 54, "speed_km_per_s": 4.5, "lifetime_ps": 120, "percent_of_heat": 2.8}], "heat_capacity_weighted_anharmonic_linewidth_percent_of_frequency": 0.55, "cubic_forces_at_classical_thermal_displacements_percent_of_harmonic": 16, "four_phonon_percent_of_heat_carrying_phonons_scattering": 2, "tunnelling_percent_of_conductivity": 2}, "structure": {"cell": {"a": 5.893, "c": 8.322}, "sites": [["Mg", "4a", 0, 0.2479, 0], ["Fe", "4c", 0.2516, 0.2516, 0.375], ["Cr", "4b", 0.5, 0.2476, 0], ["O", "8d", 0.016, 0.2595, 0.7516], ["O", "8d", 0.2587, 0.4862, 0.9881]], "relaxed_in": "r²SCAN+U (U = 2.5 eV on Fe and 1 eV on Cr)", "starting_structure": "a calculated one from the Open Quantum Materials Database"}, "ground_state": {"method": "r²SCAN+U", "program": "dft", "energy_above_hull_meV_per_atom": 0, "magnetic_order": "ferrimagnetic"}, "notes_on_the_results": {"notes": ["The conductivity would be 2% higher without four-phonon scattering, and unchanged in the relaxation-time approximation.", "Our own correction for the longest sound waves, which phono3py's mesh samples poorly, gives 17% of the conductivity.", "The grains' walls are taken to scatter every phonon. The conductivity in grains includes 0.57 W/(m K) of tunnelling, which was calculated again with the walls' scattering added to the modes' widths. The values by axis within one grain include tunnelling.", "By the fitted force constants, the lowest optical mode at Γ is 152 cm⁻¹, moving the atoms mostly perpendicular to c, with 47% of its kinetic energy on Fe, 25% on Cr and 21% on O (11% on O2 and 10% on O1); and the lowest mode of the waves that double the cell, at Z, is 91 cm⁻¹, moving the atoms mostly perpendicular to c, with 31% of its kinetic energy on O (16% on O2 and 15% on O1), 30% on Fe, 27% on Cr and 12% on Mg. A mode can be low because its atoms are heavy, so these shares needn't show which atom is held most loosely.", "A separate calculation of its harmonic spectrum, by frozen waves, found no imaginary mode at its own wavevectors."]}, "run_times": {"this_property": ["Drawing of randomly displaced supercells: 2 s on 4 vCPUs (AMD EPYC).", "r²SCAN+U single point, 54 runs (spin-polarised): from 17 s (84 atoms, 4 k-points) to 2.3 min (140 atoms, 6 k-points) on 16 vCPUs, summing to 49 min.", "PBEsol+U single point, 2 runs (28 atoms, spin-polarised): 36 s (150 k-points) and 43 s (36 k-points) on 4 vCPUs.", "PBEsol+U relaxation (28 atoms, 36 k-points, spin-polarised, 5 steps): 14 s on 16 vCPUs (Intel Xeon).", "PBEsol+U single point with band energies, 3 runs (28 atoms, 150 k-points, spin-polarised): from 34 s (bands at 12 k-points) to 43 s (bands at 65 k-points) on 16 vCPUs (Intel Xeon), summing to 1.9 min.", "PBEsol+U DFPT permittivity and Born charges with their ground state (28 atoms, 64 k-points, further k-points of its own for the field's response, spin-polarised): 50 s on 16 vCPUs (Intel Xeon).", "phono3py and FourPhonon, phonon Boltzmann transport with three-phonon scattering and randomly sampled four-phonon processes, after a fit of force constants to given forces (28 atoms, 245 three-phonon q-points): 3.5 min on 16 vCPUs (Intel Xeon).", "Together these used 15 vCPU-hours."]}}